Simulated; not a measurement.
{"material": "amorphous SiO₂/largely crystalline HfO₂ with an oxide layer of 75% Mg and 25% Li", "family": "dipole layers between amorphous silica and largely crystalline hafnia", "design": {"dopant": "Mg", "codopant": "Li", "share": 25}, "added_cations_1e14_per_cm2": {"Li": 1.81, "Mg": 5.44}, "method": "Learned potentials made this structure. NEP89 quenched the two films, and PET-MAD relaxed them, and then, with every mass set to 25 u, melted the middle of the stack at 5000 K, held it at 3200 K for 4.5 ps, cooled it to 1400 K in 9 ps and then to 100 K, and relaxed it. r²SCAN at 500 eV (PAW, Γ point, dipole correction) then relaxed it for up to 12 steps, towards 0.12 eV/Å. Atoms tagged 0 stayed where the potentials put them, and those tagged 2 moved as one body. The undoped stacks' and crystalline oxides' values were calculated beforehand in the DFT code, with the same PAW files. A threshold shift is the vacuum step of a blank, which is the same stack with a layer of HfO₂, less this stack's.", "check_against_measurements": "This method missed its check: for six elements, differences between mean shifts were 0.32 V off, where 0.25 was allowed and predicting no change gives 0.44. That supports a large change's direction, and not its size. The other quantities are unchecked. No measured shift was compared for Li.", "limits": "There is no silicon channel, gate metal or fixed charge, and the layer was put at the interface by hand. The potentials have no explicit long-range electrostatics. PET-MAD's energies favour large dipoles more than r²SCAN's do, so it probably exaggerates differences between layers. The slab's free faces can set its gap. The melt's height is fixed by an assumed volume for each oxide, which the added thickness mostly repeats.", "note": "This is one small glass. Its step scatters from glass to glass by 0.6 to 1.2 V, depending on the layer, so only the mean of many is a prediction. A state's shares are as the DFT code divides it among the atoms, and another division would give other shares.", "zero_of_the_shifts": "The blank only adds HfO₂ to HfO₂, which should shift nothing, yet its vacuum step lies 0.26 ± 0.05 V from that of the stack with no layer, for an unknown cause. So the zero of these shifts is unsure by about that much, and those from the blank were mostly more negative than the measured ones.", "threshold_shift_of_all_cells_V": {"mean": -0.521, "standard_error": 0.086, "cells": 126, "mean_from_the_stack_with_no_layer": -0.262}, "r2SCAN": {"vacuum_step_hafnia_less_silica_eV": -0.071, "slab_gap_eV": 3.969, "highest_filled_state_shares": {"O": 0.95, "Si": 0.04, "Hf": 0.0, "Li": 0.0, "Mg": 0.01}, "lowest_empty_state_shares": {"O": 0.66, "Si": 0.28, "Hf": 0.01, "Li": 0.03, "Mg": 0.03}, "threshold_shift_V": -1.609, "largest_force_left_eV_per_angstrom": 0.095, "dopants": {"Li": {"effective_coordination_number": 2.76, "oxygen_bond_angstrom": 1.861, "share_of_its_oxygens_on_Si": 0.43, "share_of_its_oxygens_on_Hf": 0.57}, "Mg": {"effective_coordination_number": 3.99, "oxygen_bond_angstrom": 2.001, "share_of_its_oxygens_on_Si": 0.5, "share_of_its_oxygens_on_Hf": 0.5}}, "Si_O_Si_bridges": 42, "oxygens_on_one_Si": 12, "O_O_bonds": 0}, "structure_from_the_learned_potentials": {"cell_angstrom": [10.5, 10.5, 28.0], "elements": "O O Si O O Si O Si Si O O O Si O O O O O O O O O O Si O O O O O Si Si O Si Si O O O O Si O O O O Si Si O Si Si Si O O Si Si O Si O O O Si O O O Si O Si O O Si O O O Si O O Hf O O O Hf O Hf O O O O O O Hf O O Hf O O O O O Hf O Hf O Hf O Hf O Hf Hf O Hf Hf Hf O Hf O O Hf O O Hf O Hf O Hf O O O O O O O O Hf Hf O Hf O O O O Hf O Hf O O O O O Li Mg Mg Mg Mg O O Mg Mg O O O Li", "tags": "101110010000011110111100011001100101111000100010100000101101001000011010121221211211122112111121122211222212222121212122112212211112111222211212111111111111111", "positions_angstrom": [[6.216, 6.761, 10.94], [4.267, 9.809, 8.806], [3.682, 7.733, 14.128], [10.224, 3.427, 13.439], [2.42, 7.16, 14.945], [1.011, 0.326, 6.759], [6.202, 9.382, 6.886], [6.615, 10.438, 12.015], [4.406, 6.244, 7.228], [1.91, 1.123, 5.658], [3.037, 5.492, 7.619], [6.726, 3.792, 5.198], [10.164, 8.204, 6.646], [1.228, 6.477, 9.804], [7.087, 10.433, 13.584], [5.348, 0.643, 15.425], [8.428, 3.567, 11.504], [7.624, 4.59, 7.616], [2.181, 9.825, 10.652], [6.09, 2.533, 17.109], [2.936, 7.7, 18.725], [3.323, 1.45, 9.879], [8.337, 10.475, 7.877], [10.288, 6.881, 9.188], [7.386, 8.302, 8.925], [1.975, 4.011, 9.379], [7.391, 9.061, 11.419], [5.408, 3.419, 7.48], [9.9, 5.67, 8.182], [2.534, 8.634, 11.691], [8.641, 6.42, 14.682], [10.489, 1.35, 7.465], [3.357, 1.663, 6.184], [2.025, 5.212, 10.474], [8.288, 2.269, 6.545], [1.057, 4.858, 11.748], [3.633, 5.383, 10.9], [1.264, 7.784, 12.046], [7.482, 7.786, 10.456], [9.252, 4.658, 5.694], [2.946, 2.609, 7.466], [0.332, 9.541, 6.033], [3.789, 7.911, 10.887], [2.288, 4.052, 7.794], [7.985, 3.82, 6.226], [8.599, 2.178, 9.18], [7.695, 2.576, 10.47], [4.647, 9.438, 7.265], [2.879, 0.018, 9.353], [0.233, 6.815, 6.012], [1.908, 10.267, 7.984], [6.268, 4.406, 8.47], [8.918, 1.454, 7.783], [4.84, 5.424, 5.862], [1.27, 3.618, 12.931], [10.433, 8.205, 8.261], [4.397, 6.513, 13.082], [6.424, 3.508, 9.813], [7.622, 9.087, 7.54], [9.075, 7.066, 10.405], [4.16, 0.255, 6.412], [5.475, 5.844, 8.436], [8.694, 3.849, 13.098], [4.175, 7.852, 7.018], [10.364, 5.351, 6.65], [8.543, 8.26, 6.487], [1.026, 4.237, 6.793], [4.614, 6.658, 11.408], [8.671, 5.363, 15.906], [4.233, 2.712, 5.268], [7.289, 1.226, 11.199], [5.255, 3.833, 5.884], [9.034, 2.418, 17.298], [6.791, 0.75, 22.741], [7.397, 2.451, 18.643], [6.794, 4.249, 22.751], [1.54, 0.748, 22.742], [8.298, 0.612, 18.968], [2.835, 9.49, 22.373], [4.735, 3.976, 15.439], [7.016, 6.052, 18.74], [9.561, 2.497, 20.982], [8.049, 9.926, 16.622], [3.25, 8.963, 13.155], [7.667, 3.136, 14.086], [9.232, 7.749, 22.794], [6.839, 5.996, 20.79], [5.901, 2.483, 14.732], [2.967, 4.291, 18.986], [6.836, 9.499, 20.784], [4.527, 4.171, 17.512], [0.355, 9.263, 17.033], [5.626, 7.721, 19.161], [8.157, 7.677, 18.506], [6.84, 2.506, 20.788], [8.233, 4.433, 18.631], [9.75, 4.296, 17.239], [1.588, 5.994, 20.79], [2.838, 2.493, 22.375], [6.792, 7.75, 22.743], [7.19, 9.456, 18.636], [5.737, 4.216, 19.16], [8.087, 9.496, 22.368], [4.308, 9.492, 20.982], [0.174, 0.747, 21.268], [8.088, 2.495, 22.372], [5.75, 9.268, 17.198], [8.088, 5.996, 22.375], [2.836, 5.991, 22.377], [0.173, 7.746, 21.269], [3.981, 7.743, 22.8], [4.688, 0.693, 17.331], [3.986, 4.242, 22.802], [4.796, 8.144, 15.233], [5.422, 7.744, 21.272], [5.733, 6.004, 17.227], [4.31, 5.994, 20.989], [1.607, 9.376, 18.601], [1.539, 7.743, 22.745], [0.176, 4.247, 21.272], [5.714, 0.702, 19.078], [4.453, 7.629, 17.385], [9.232, 0.744, 22.793], [9.559, 9.498, 20.976], [10.081, 7.114, 14.384], [3.98, 0.738, 22.795], [1.59, 2.503, 20.788], [7.519, 7.562, 14.802], [0.359, 4.306, 19.119], [3.256, 5.807, 17.074], [6.719, 9.364, 15.251], [5.427, 4.246, 21.276], [4.889, 2.773, 13.087], [1.717, 2.733, 18.572], [0.799, 0.816, 18.884], [4.312, 2.496, 20.988], [1.586, 9.494, 20.786], [9.235, 4.244, 22.796], [5.421, 0.744, 21.27], [0.492, 7.704, 19.231], [1.802, 6.012, 18.678], [1.543, 4.246, 22.75], [8.601, 5.509, 13.236], [9.56, 5.996, 20.986], [5.066, 0.062, 11.814], [3.454, 2.254, 17.601], [9.841, 7.672, 17.825], [0.765, 7.921, 15.646], [10.405, 6.593, 12.481], [9.6, 0.466, 17.415], [4.003, 4.433, 13.655], [2.066, 2.402, 12.367], [3.218, 9.852, 17.479], [1.885, 5.294, 15.729], [3.756, 1.529, 11.885], [1.093, 3.516, 16.805], [0.557, 6.18, 17.016], [2.105, 4.44, 14.047], [4.504, 2.349, 8.956]]}, "structure_after_r2SCAN": {"cell_angstrom": [10.5, 10.5, 28.0], "elements": "O O Si O O Si O Si Si O O O Si O O O O O O O O O O Si O O O O O Si Si O Si Si O O O O Si O O O O Si Si O Si Si Si O O Si Si O Si O O O Si O O O Si O Si O O Si O O O Si O O Hf O O O Hf O Hf O O O O O O Hf O O Hf O O O O O Hf O Hf O Hf O Hf O Hf Hf O Hf Hf Hf O Hf O O Hf O O Hf O Hf O Hf O O O O O O O O Hf Hf O Hf O O O O Hf O Hf O O O O O Li Mg Mg Mg Mg O O Mg Mg O O O Li", "tags": "101110010000011110111100011001100101111000100010100000101101001000011010121221211211122112111121122211222212222121212122112212211112111222211212111111111111111", "positions_angstrom": [[6.262, 6.745, 10.879], [4.267, 9.809, 8.806], [3.809, 7.746, 14.029], [10.34, 3.414, 13.402], [2.559, 7.127, 14.804], [1.011, 0.326, 6.759], [6.202, 9.382, 6.886], [6.67, 10.445, 11.951], [4.406, 6.244, 7.228], [1.91, 1.123, 5.658], [3.037, 5.492, 7.619], [6.726, 3.792, 5.198], [10.164, 8.204, 6.646], [1.249, 6.474, 9.75], [7.23, 10.515, 13.474], [5.469, 0.637, 15.258], [8.514, 3.57, 11.459], [7.624, 4.59, 7.616], [2.203, 9.843, 10.634], [6.328, 2.541, 16.892], [3.191, 7.728, 18.558], [3.36, 1.464, 9.847], [8.337, 10.475, 7.877], [10.288, 6.881, 9.188], [7.386, 8.302, 8.925], [1.986, 4.001, 9.371], [7.438, 9.058, 11.39], [5.408, 3.419, 7.48], [9.9, 5.67, 8.182], [2.594, 8.633, 11.632], [8.742, 6.458, 14.592], [10.489, 1.35, 7.465], [3.357, 1.663, 6.184], [2.053, 5.226, 10.433], [8.288, 2.269, 6.545], [1.094, 4.853, 11.7], [3.665, 5.396, 10.833], [1.343, 7.757, 11.968], [7.516, 7.78, 10.442], [9.252, 4.658, 5.694], [2.946, 2.609, 7.466], [0.332, 9.541, 6.033], [3.833, 7.915, 10.792], [2.288, 4.052, 7.794], [7.985, 3.82, 6.226], [8.599, 2.178, 9.18], [7.715, 2.601, 10.461], [4.647, 9.438, 7.265], [2.89, 0.036, 9.341], [0.233, 6.815, 6.012], [1.908, 10.267, 7.984], [6.268, 4.406, 8.47], [8.918, 1.454, 7.783], [4.84, 5.424, 5.862], [1.372, 3.602, 12.857], [10.433, 8.205, 8.261], [4.504, 6.538, 12.982], [6.44, 3.532, 9.819], [7.622, 9.087, 7.54], [9.093, 7.06, 10.387], [4.16, 0.255, 6.412], [5.475, 5.844, 8.436], [8.819, 3.852, 13.043], [4.175, 7.852, 7.018], [10.364, 5.351, 6.65], [8.543, 8.26, 6.487], [1.026, 4.237, 6.793], [4.66, 6.669, 11.321], [8.807, 5.435, 15.837], [4.233, 2.712, 5.268], [7.285, 1.238, 11.126], [5.255, 3.833, 5.884], [9.277, 2.449, 17.087], [7.107, 0.77, 22.545], [7.649, 2.466, 18.443], [7.11, 4.269, 22.555], [1.855, 0.768, 22.546], [8.582, 0.633, 18.751], [3.151, 9.51, 22.177], [4.889, 3.988, 15.277], [7.297, 6.068, 18.534], [9.877, 2.517, 20.786], [8.266, 9.962, 16.399], [3.322, 8.969, 13.077], [7.799, 3.132, 14.017], [9.548, 7.769, 22.598], [7.155, 6.016, 20.594], [6.029, 2.471, 14.6], [3.235, 4.312, 18.8], [7.152, 9.519, 20.588], [4.774, 4.2, 17.355], [0.578, 9.287, 16.858], [5.91, 7.728, 18.972], [8.416, 7.705, 18.289], [7.156, 2.526, 20.592], [8.511, 4.439, 18.48], [9.994, 4.321, 17.082], [1.903, 6.014, 20.594], [3.154, 2.513, 22.179], [7.107, 7.771, 22.547], [7.467, 9.483, 18.45], [6.029, 4.217, 18.957], [8.403, 9.516, 22.172], [4.623, 9.512, 20.786], [0.489, 0.767, 21.072], [8.404, 2.515, 22.176], [5.985, 9.298, 17.042], [8.404, 6.016, 22.179], [3.152, 6.011, 22.181], [0.489, 7.766, 21.073], [4.297, 7.763, 22.604], [4.91, 0.704, 17.184], [4.302, 4.262, 22.606], [4.93, 8.18, 15.106], [5.738, 7.764, 21.076], [5.976, 6.017, 17.048], [4.626, 6.014, 20.793], [1.844, 9.399, 18.419], [1.855, 7.763, 22.549], [0.492, 4.267, 21.076], [6.009, 0.743, 18.888], [4.701, 7.642, 17.248], [9.548, 0.764, 22.597], [9.875, 9.518, 20.78], [10.151, 7.196, 14.278], [4.296, 0.758, 22.599], [1.906, 2.523, 20.592], [7.578, 7.556, 14.629], [0.636, 4.326, 18.925], [3.498, 5.841, 16.91], [6.883, 9.396, 15.112], [5.743, 4.266, 21.08], [5.022, 2.776, 12.932], [1.979, 2.747, 18.385], [1.067, 0.843, 18.709], [4.628, 2.516, 20.792], [1.902, 9.514, 20.59], [9.551, 4.265, 22.6], [5.737, 0.764, 21.074], [0.758, 7.715, 19.033], [2.054, 6.038, 18.497], [1.859, 4.266, 22.554], [8.736, 5.507, 13.166], [9.876, 6.016, 20.79], [5.114, 0.014, 11.766], [3.702, 2.268, 17.436], [10.098, 7.694, 17.656], [0.932, 7.917, 15.492], [10.497, 6.578, 12.441], [9.848, 0.497, 17.177], [4.155, 4.434, 13.516], [2.132, 2.371, 12.279], [3.452, 9.875, 17.323], [2.115, 5.266, 15.609], [3.838, 1.514, 11.845], [1.339, 3.532, 16.62], [0.77, 6.189, 16.839], [2.264, 4.438, 13.907], [4.554, 2.335, 8.928]]}, "run_times": ["melt and quench of 2 cells with the learned potential PET-MAD, 64 runs (159 atoms): 2,486 to 4,878 s each on 4 vCPUs (AMD EPYC, Intel Xeon).", "r²SCAN relaxation, 127 runs (159 atoms): 87 to 1,360 s each on 16 vCPUs (AMD EPYC, Intel Xeon).", "HSE06 single point, 4 runs (159 atoms): 569 to 758 s each on 16 vCPUs (Intel Xeon)."]}